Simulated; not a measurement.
{"property": "adsorption energy", "adsorbate": "F", "adsorbate_name": "fluorine atom", "adsorbate_formula": "F", "surface": "W(110), with half a layer of O in threefold hollows (2×1)", "series": ["Adsorption of single atoms on W(110), with half a layer of O in threefold hollows (2×1), changing the element", "Adsorption of the radicals CH3, NH2, OH and F on W(110), with half a layer of O in threefold hollows (2×1), changing the element", "Adsorption of F on metals with adsorbed O, changing the metal, with its usual cover of O"], "definition": "The energy of the slab with one adsorbate, less those of the relaxed clean slab and the free adsorbate, so that a negative one means binding. It has no zero-point, thermal or spin–orbit term.", "method": "Plane-wave PAW DFT, with a dipole correction and Gaussian smearing of 0.2 eV, extrapolated to none. r²SCAN+rVV10 relaxed the slabs at a cutoff of 570 eV with a Γ-centred 3×3 mesh. rev-vdW-DF2, vdW-DF2 and RPBE each relaxed the lowest structure and its references again, with no search of its own (so a looser form may be lower in it) and with the slab scaled to its own lattice, at 510 eV (570 for vdW-DF2). The free adsorbate is in a box, at Γ with 0.01 eV of smearing. The DFT code's cutoffs are the middle of a smooth edge, and its single points have its search for lower electronic states. The slab's runs have no spin, and that with the adsorbate was tested for a magnetic state.", "slab": "The slab was cut from the bulk crystal, with 4 atomic layers. The lowest 2 are held at the bulk's places. Its cell has 64 W and 8 O, and one adsorbate on one side, which is 0.88 per nm².", "search": "The learned potential PET-MAD with D3 and another learned potential proposed poses from 128 starts and 8 further moves. DFT took a few steps in 7 trials, and went on to relax 2. The search didn't look for reactions with the surface or for sites beneath it, which may lie lower. Starts were put in contact, so a barrier may lie between the gas and a structure here.", "known_errors": "This sort of face wasn't checked against measurements. On others r²SCAN+rVV10 mostly bound small adsorbates too strongly, with mean errors of 23% for atoms, radicals and CO on bare metals, 31% for other molecules there and 41% on bare conducting compounds. Against the RPA on its own structures, on Cu, Ru, Mo and TiN, r²SCAN+rVV10 bound molecules more strongly by 0.42 eV on average (44%, in 38 cases), and atoms and radicals by 0.45 eV (12%, in 17). rev-vdW-DF2 did so by 21% and 13%. In 70 random cases, two searches that were at least as thorough as this one differed by over 0.05 eV in five (by up to 1.2 eV, or about 50%), and in a sixth only one of them found a minimum with the molecule whole. So a lower structure is missed in a few per cent or more. In 25 cases, 1.3 to 2 times the area moved the energy by 0.02 eV on average (1%), and 0.19 at most. On ten metallic faces two more held layers moved CO's and O's energies by 0.06 eV on average (2%), and by 0.13 at most.", "adsorption_energy_eV": {"r²SCAN+rVV10": -4.88, "rev-vdW-DF2": -4.92, "vdW-DF2": -4.6, "RPBE": -4.39}, "agreement": "The 4 functionals agree on the sign. They span 0.53 eV, or 11% of r²SCAN+rVV10's value.", "the_same_from_half_of_F2_eV": {"r²SCAN+rVV10": -4.01, "rev-vdW-DF2": -3.74, "vdW-DF2": -3.69, "RPBE": -3.41}, "in_r²SCAN+rVV10": {"geometry": {"about": "A bond here is a distance within 0.4 Å of the sum of two covalent radii, or 0.3 Å with H.", "binding": "It is bonded to 2 W of the surface.", "bonds_to_the_surface": {"adsorbate F to surface W (which had 1 O among its neighbours)": {"ang": [2.08], "bond_index_ICOBI": [0.34]}, "adsorbate F to surface W (which had 2 O among its neighbours)": {"ang": [2.19], "bond_index_ICOBI": [0.24]}}, "height_of_its_lowest_F_over_the_outermost_O_ang": 0.5, "largest_move_in_the_slab_but_for_H_ang": {"W": 0.09}, "shortest_distance_to_its_periodic_images_ang": 10.95}, "parts_of_the_energy_eV": {"straining_the_slab": 0.1, "joining_the_two_in_those_shapes": -4.98}, "rVV10's_term_within_the_whole_eV": -0.11, "bader_charges_e": {"net_on_the_adsorbate's_atoms": -0.7, "at_its_closest_bonds_before_and_after": {"surface W (which had 1 O among its neighbours)": [0.38, 0.7], "surface W (which had 2 O among its neighbours)": [0.64, 0.86]}}, "work_function_clean_and_covered_eV": [5.13, 5.3], "d_band_centre_of_the_clean_site_from_the_fermi_level_eV": {"W": -0.18}, "moments_muB": {"free_adsorbate": 1.0, "clean_slab": 0.0, "slab_with_the_adsorbate": 0.0, "of_which_on_the_adsorbate_by_hirshfeld": 0.0}, "vibrations": {"about": "Harmonic and unscaled. The slab is fixed. Modes against the surface are rough, and those under 100 cm⁻¹ aren't listed.", "adsorbed_per_cm": [445, 250, 121], "change_of_zero_point_energy_on_adsorption_eV": 0.05}, "other_relaxed_structures": [{"binding": "It is bonded to 3 W of the surface, in a hollow with no atom of the next layer beneath it.", "closest_bonds": ["adsorbate F to surface W (which had 1 O among its neighbours), 2.10 Å", "adsorbate F to surface W (which had 1 O among its neighbours), 2.33 Å"], "energy_from_the_same_zero_eV": -4.85}], "structure": {"about": "In Å, from the slab's nearest atom, with z along the outward normal.", "cell_ang": [[10.951, 0.0, 0.0], [-3.65, 10.325, 0.0], [0.0, 0.0, 25.0]], "adsorbate": ["F -1.24 0.35 1.64"], "nearest_atoms_of_the_slab": ["W 0.00 0.00 0.00", "W -2.64 -0.04 0.01", "O 1.45 0.91 1.15", "O -3.13 -1.73 1.14", "O -4.05 0.91 1.14", "W -0.92 2.70 -0.08", "W -1.73 -2.64 -0.02", "W -3.55 2.55 -0.01", "O 0.52 3.48 1.13", "W 0.90 -2.50 -0.07"]}}, "as_the_other_functionals_relaxed_it": {"rev-vdW-DF2": {"lattice_longer_by_percent": 0.3, "bond_from_its_F_to_W_ang": 2.09}, "vdW-DF2": {"lattice_longer_by_percent": 2.7, "bond_from_its_F_to_W_ang": 2.13}, "RPBE": {"lattice_longer_by_percent": 1.1, "bond_from_its_F_to_W_ang": 2.11}}, "orbital_levels_from_the_vacuum_eV": {"about": "An empty level within 1.2 eV of the vacuum is left out.", "r²SCAN+rVV10": {"free_adsorbate": {"highest_filled": -10.74, "lowest_empty": -8.07}}}, "runs_below": "They are those on the slab with its adsorbate, and any that ran out of memory. The references' had like inputs, and are left out with their warnings. The first steps were stopped after six on purpose, which the DFT code can call a failure.", "run_times": ["relaxations with a learned potential, and not DFT (73 atoms): 9 s on one shared H100.", "search for poses with the learned potential PET-MAD-S 1.6.0 and D3 (73 atoms): 503 s on 16 vCPUs (AMD EPYC).", "r²SCAN+rVV10 first steps from several poses in the DFT code, 2 runs (73 atoms): 1,119 to 1,800 s each on 8 vCPUs (AMD EPYC).", "r²SCAN+rVV10 relaxation (73 atoms): 212 s on 8 vCPUs (AMD EPYC).", "r²SCAN+rVV10 forces at displaced structures, for vibrations, in the DFT code (73 atoms): 563 s on 8 vCPUs (AMD EPYC).", "r²SCAN+rVV10 single point (73 atoms): 787 s on 16 vCPUs (AMD EPYC).", "r²SCAN+rVV10 single point (73 atoms): 396 s on 8 vCPUs (AMD EPYC).", "run in the DFT code that needed more memory: 485 s on 8 vCPUs (AMD EPYC).", "rev-vdW-DF2 relaxation (73 atoms): 138 s on 8 vCPUs (AMD EPYC).", "rev-vdW-DF2 single point (73 atoms): 74 s on 8 vCPUs (AMD EPYC).", "vdW-DF2 relaxation (73 atoms): 226 s on 8 vCPUs (AMD EPYC).", "vdW-DF2 single point (73 atoms): 108 s on 8 vCPUs (AMD EPYC).", "RPBE relaxation (73 atoms): 170 s on 8 vCPUs (AMD EPYC).", "RPBE single point (73 atoms): 95 s on 8 vCPUs (AMD EPYC)."]}